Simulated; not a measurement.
{"formula": "SmPuSbI2", "space_group": "P3m1", "property": "band gap", "method": {"name": "HSE06, without phonons or spin–orbit coupling", "program": "our DFT code", "known_error": "In our tests HSE06 left no gap in two magnets that are measured to have one of about 1 eV or more."}, "notes": ["The calculation keeps the crystal's symmetry, so it could miss a gap that needs orbitals or charges to order, or atoms to pair.", "The remaining notes are on the crystal's structure and ground state.", "Sm is calculated as trivalent, with its 4f electrons held in the core, so their moment and levels are left out. Its PAW file is pslibrary's, regenerated with an added f projector that was set by agreement with VASP.", "A partly filled 5f shell has several states in r²SCAN, and a calculation can end in one that is up to 0.1 eV per atom above the lowest, with another gap and another ranking of the magnetic orders. In our tests, r²SCAN's volumes for metals with moments on plutonium ran from 6% too small to 10% too large.", "The ground state's moments on plutonium are the spins alone, without the orbital moments that spin–orbit coupling brings. The real moments on plutonium, and their order, may be quite different, and in many such metals they vanish.", "DFT can miss strong correlation in the 5f bands of plutonium, so the real states at the Fermi level may be quite different.", "Without a U, r²SCAN+rVV10 can turn an insulating oxide or halide with moments into a metal.", "The ground state's values with spin–orbit coupling are our DFT code's without it, plus the changes that VASP finds in r²SCAN, since our DFT code can't add it with our PAW files that hold 4f electrons in the core.", "r²SCAN+rVV10 can give a metal moments that are too large, or that the real one lacks, and can choose the wrong order."], "caution": "Some of these results are doubtful; see the notes after them.", "structure": {"cell": {"a": 4.383, "c": 10.883}, "sites": [["Sm", "1a", 0, 0, 0], ["Pu", "1b", "1/3", "2/3", 0.3272], ["Sb", "1c", "2/3", "1/3", 0.1604], ["I", "1a", 0, 0, 0.5078], ["I", "1b", "1/3", "2/3", 0.8202]], "relaxed_in": "r²SCAN+rVV10", "starting_structure": "a calculated one from the Open Quantum Materials Database"}, "values": {"band_gap_eV": 0.0}, "ground_state": {"method": "r²SCAN+rVV10", "program": "our DFT code", "energy_above_hull_meV_per_atom": 5, "band_gap_eV": 0.0, "band_gap_with_spin_orbit_eV": 0.0, "magnetic_order_without_4f_moments": "ferromagnetic", "kind_of_order_is_decided_in_this_method": false}, "notes_on_the_results": {"notes": ["Neither spin has a gap at the Fermi level in HSE06.", "HSE06's state is the lower of two that were found with the d or f orbitals filled differently, by 13 meV per atom.", "The remaining notes are on the crystal's structure and ground state.", "The magnetic order is undecided, since the lowest states are too close to rank with confidence.", "Spin–orbit coupling takes the ground state's density of states at the Fermi level from 0.47 to 0.59 per eV per atom."]}, "run_times": {"this_property": ["Our DFT code, HSE06 single point with band energies, 4 runs (5 atoms, 72 k-points, bands at 1 k-point, spin-polarised): 92 s to 34 min each on 16 vCPUs, summing to 49 min.", "Our DFT code, PBEsol+U single point, 3 runs (5 atoms, 36 k-points, spin-polarised): 10 to 24 s each on 4 vCPUs (Intel Xeon), summing to 46 s.", "Our DFT code, PBEsol+U search for the lowest filling of the orbitals (5 atoms, 36 k-points, spin-polarised, light settings): 2.5 min on 4 vCPUs (Intel Xeon).", "Our DFT code, HSE06 single point with band energies, with its SCF unconverged (5 atoms, 72 k-points, bands at 1 k-point, spin-polarised): 3.2 min on 16 vCPUs (Intel Xeon).", "Together these used 14 vCPU-hours."]}}